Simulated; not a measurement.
{"formula": "Li4HfIrO6", "space_group": "C2", "property": "band gap", "method": {"name": "HSE06, without phonons or spin–orbit coupling", "program": "dft", "known_error": "In our one test on a magnet of a 4d or 5d metal HSE06's gap was about 2 eV wider than the measured one, and in 44 magnetic insulators of 3d metals it missed by 0.7 eV on average."}, "notes": ["Whether the gap is direct is judged in the zone of the magnetic cell, which is twice as large as the crystal's primitive cell and folds its bands.", "Spin–orbit coupling, which is left out, may change this gap.", "An atomic sphere holds only a third to three quarters of a 4d or 5d ion's spin.", "The remaining notes are on the crystal's structure and ground state.", "The magnetic orders were compared without spin–orbit coupling, which is strong on Ir, and can change which is lowest.", "r²SCAN can choose the wrong magnetic order, or give one to a crystal that really has none."], "caution": "Some of these results are doubtful; see the notes after them.", "values": {"band_gap_eV": 1.49, "gap_type": "indirect", "least_direct_gap_eV": 1.62, "band_gap_with_spin_orbit_eV": null, "sizes_of_the_largest_moments_within_atomic_spheres_μB": {"Ir": 0.52}}, "structure": {"cell": {"a": 5.183, "b": 8.919, "c": 5.192, "beta": 108.77}, "sites": [["Li", "2a", 0, 0, 0], ["Li", "2a", 0, 0.3107, 0], ["Li", "2a", 0, 0.6343, 0], ["Li", "2b", 0, 0.153, 0.5], ["Hf", "2b", 0, 0.8125, 0.5], ["Ir", "2b", 0, 0.4881, 0.5], ["O", "4c", 0.2407, 0.6496, 0.749], ["O", "4c", 0.2455, 0.4837, 0.2696], ["O", "4c", 0.2453, 0.3283, 0.7364]], "relaxed_in": "r²SCAN", "starting_structure": "a calculated one from the Open Quantum Materials Database"}, "ground_state": {"method": "r²SCAN", "program": "dft", "energy_above_hull_meV_per_atom": 42, "band_gap_eV": 0.18, "band_gap_with_spin_orbit_eV": 0.19, "magnetic_order": "antiferromagnetic"}, "notes_on_the_results": {"notes": ["HSE06 can hold up moments and open a false gap in a compound of a 4d or 5d metal that is really a metal, as many ruthenates and molybdates are.", "HSE06 with spin–orbit coupling isn't set up here for magnets. The change that the coupling makes in r²SCAN would leave a gap of 1.50 eV, but what it does to this partly filled shell there needn't hold in HSE06."]}, "run_times": {"this_property": ["HSE06 single point with band energies, 2 runs (24 atoms, 36 k-points, spin-polarised): 2.4 min (bands at 9 k-points) and 2.8 min (bands at 7 k-points) on 16 vCPUs (Intel Xeon)."]}}